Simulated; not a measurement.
{"material": "amorphous SiO₂/largely crystalline HfO₂ with an oxide layer of 75% Pr and 25% P", "family": "dipole layers between amorphous silica and largely crystalline hafnia", "design": {"dopant": "Pr", "codopant": "P", "share": 25}, "added_cations_1e14_per_cm2": {"P": 1.81, "Pr": 5.44}, "method": "Learned potentials made this structure. NEP89 quenched the two films, and PET-MAD relaxed them, and then, with every mass set to 25 u, melted the middle of the stack at 5000 K, held it at 3200 K for 4.5 ps, cooled it to 1400 K in 9 ps and then to 100 K, and relaxed it. r²SCAN in our DFT code at 500 eV (PAW, Γ point, dipole correction) then relaxed it for up to 12 steps, towards 0.12 eV/Å. Atoms tagged 0 stayed where the potentials put them, and those tagged 2 moved as one body. The undoped stacks' and crystalline oxides' values were calculated beforehand in our DFT code, with the same PAW files. A threshold shift is the vacuum step of a blank, which is the same stack with a layer of HfO₂, less this stack's. The learned potential is poor for open 4f shells, so it melted La in place of Pr, and only the DFT relaxation tells the two apart. There Pr is trivalent, with its 4f electrons held in the core, so their levels are left out of the gap. In trials with P alone, no chain of bonds joined the silica to the hafnia in 3 of 16 cells. The shift of such a cell is that of two separate faces with the oxide between them, and not of a bonded gate stack.", "check_against_measurements": "This method missed its check: for six elements, differences between mean shifts were 0.32 V off, where 0.25 was allowed and predicting no change gives 0.44. That supports a large change's direction, and not its size. The other quantities are unchecked. No measured shift was compared for P. No measured shift was compared for Pr.", "limits": "There is no silicon channel, gate metal or fixed charge, and the layer was put at the interface by hand. The potentials have no explicit long-range electrostatics. PET-MAD's energies favour large dipoles more than r²SCAN's do, so it probably exaggerates differences between layers. The slab's free faces can set its gap. The melt's height is fixed by an assumed volume for each oxide, which the added thickness mostly repeats.", "note": "This is one small glass. Its step scatters from glass to glass by 0.6 to 1.2 V, depending on the layer, so only the mean of many is a prediction. A state's shares are as our DFT code divides it among the atoms, and another division would give other shares.", "caution": "Some of these results are doubtful; see the notes after them.", "zero_of_the_shifts": "The blank only adds HfO₂ to HfO₂, which should shift nothing, yet its vacuum step lies 0.26 ± 0.05 V from that of the stack with no layer, for an unknown cause. So the zero of these shifts is unsure by about that much, and those from the blank were mostly more negative than the measured ones.", "threshold_shift_of_all_cells_V": {"mean": -0.484, "standard_error": 0.085, "cells": 127, "mean_from_the_stack_with_no_layer": -0.223}, "r2SCAN": {"vacuum_step_hafnia_less_silica_eV": 1.197, "slab_gap_eV": 2.805, "highest_filled_state_shares": {"O": 0.95, "Si": 0.0, "Hf": 0.04, "P": 0.0, "Pr": 0.01}, "lowest_empty_state_shares": {"O": 0.67, "Si": 0.29, "Hf": 0.0, "P": 0.0, "Pr": 0.04}, "threshold_shift_V": -2.988, "largest_force_left_eV_per_angstrom": 0.5, "dopants": {"P": {"effective_coordination_number": 3.93, "oxygen_bond_angstrom": 1.542, "share_of_its_oxygens_on_Si": 0.12, "share_of_its_oxygens_on_Hf": 0.5}, "Pr": {"effective_coordination_number": 5.24, "oxygen_bond_angstrom": 2.411, "share_of_its_oxygens_on_Si": 0.34, "share_of_its_oxygens_on_Hf": 0.62}}, "Si_O_Si_bridges": 43, "oxygens_on_one_Si": 10, "O_O_bonds": 0}, "structure_from_the_learned_potentials": {"cell_angstrom": [10.5, 10.5, 30.0], "elements": "O O Si O Si O Si O O O O Si O Si O O Si O O O O O O Si O O O O Si O O O Si Si Si O O Si O O Si O Si O O Si Si O O Si O Si Si O Si Si O O O O O O O O O O O Si O O Si Si Hf O O Hf O Hf Hf O O O O O O Hf O Hf O O O O O Hf Hf O Hf Hf O O Hf Hf O O Hf Hf Hf O O Hf O Hf O O O O O O Hf Hf O O O Hf O Hf O O O O O O O O O O O O Hf O O O Hf Hf O P Pr Pr O O O Pr O O O O Pr O O O Pr O Pr O P O", "tags": "1110001100010010101011111100111101111010010011000101000010111001101101012222221122122222112122221221112112112121112222121212112111211111211211211111111111111111111111", "positions_angstrom": [[6.53, 2.557, 10.692], [3.126, 5.714, 10.395], [0.368, 6.236, 11.027], [10.055, 2.446, 9.22], [4.059, 4.326, 6.27], [10.076, 6.903, 8.062], [3.06, 6.416, 11.879], [8.495, 4.486, 13.116], [9.13, 8.247, 6.184], [6.52, 6.773, 8.025], [8.006, 0.011, 6.116], [4.681, 8.747, 10.895], [5.602, 4.932, 6.204], [1.937, 6.441, 5.962], [0.998, 7.376, 10.037], [5.473, 0.71, 6.853], [8.089, 5.597, 12.08], [7.048, 4.171, 8.257], [5.922, 8.997, 11.969], [9.766, 10.467, 7.968], [9.43, 0.445, 10.475], [5.345, 7.781, 9.816], [4.108, 9.987, 10.036], [3.192, 0.798, 9.737], [4.925, 4.16, 9.806], [9.449, 6.501, 11.716], [3.003, 5.303, 5.424], [2.064, 6.485, 7.588], [9.615, 10.033, 13.665], [6.342, 0.216, 16.073], [2.162, 3.423, 9.585], [3.912, 5.98, 13.166], [3.913, 1.186, 6.697], [7.464, 8.368, 11.871], [6.529, 3.98, 9.825], [4.025, 8.493, 16.429], [1.46, 6.188, 12.253], [9.46, 9.825, 6.478], [7.349, 5.063, 10.716], [7.665, 1.368, 8.31], [1.809, 9.397, 6.22], [7.858, 8.126, 10.29], [6.841, 5.403, 7.202], [6.835, 9.361, 8.229], [0.445, 10.474, 12.62], [0.634, 3.276, 10.12], [6.793, 7.977, 9.084], [0.389, 10.054, 5.694], [3.007, 0.001, 5.987], [5.265, 2.2, 11.711], [3.948, 2.685, 5.978], [3.417, 4.477, 9.359], [1.074, 7.456, 8.423], [0.328, 6.162, 5.657], [9.141, 1.09, 8.984], [9.542, 6.713, 6.535], [1.682, 0.424, 10.265], [3.537, 4.511, 7.751], [3.859, 1.833, 10.841], [5.428, 1.008, 12.784], [0.15, 4.787, 10.331], [3.166, 1.264, 8.142], [1.465, 8.93, 7.783], [8.943, 0.936, 14.031], [3.479, 8.004, 11.697], [2.218, 7.992, 5.458], [8.526, 9.232, 12.67], [5.719, 0.273, 17.535], [8.254, 5.712, 6.422], [0.64, 2.359, 11.505], [6.946, 0.243, 7.359], [0.361, 0.736, 11.201], [9.785, 8.754, 24.138], [2.781, 2.257, 22.57], [8.03, 4.661, 24.565], [8.033, 0.847, 23.05], [9.779, 2.259, 22.567], [4.532, 0.847, 23.053], [4.792, 3.521, 17.829], [1.008, 1.116, 20.992], [2.781, 7.505, 22.553], [1.033, 9.899, 24.57], [4.959, 3.592, 19.889], [8.036, 9.903, 24.571], [9.783, 4.978, 22.75], [6.283, 8.756, 24.142], [6.281, 10.232, 22.761], [1.034, 6.093, 23.033], [2.888, 3.444, 17.846], [1.245, 6.235, 15.7], [4.529, 9.902, 24.576], [1.006, 6.1, 20.973], [9.788, 7.505, 22.55], [2.783, 3.51, 24.151], [6.282, 3.514, 24.146], [8.03, 2.217, 24.522], [5.059, 7.441, 18.104], [9.781, 3.511, 24.149], [9.784, 10.232, 22.754], [4.039, 8.537, 19.735], [7.359, 5.566, 16.379], [6.306, 5.276, 20.258], [4.534, 2.215, 24.526], [4.472, 6.071, 20.987], [6.056, 9.015, 20.678], [1.033, 0.846, 23.049], [9.887, 5.559, 19.858], [3.384, 6.346, 18.503], [1.032, 7.457, 24.509], [9.824, 8.9, 20.442], [1.033, 4.655, 24.566], [2.09, 5.203, 17.25], [6.41, 7.363, 16.512], [10.447, 3.706, 19.961], [6.283, 4.978, 22.745], [8.035, 7.463, 24.504], [6.278, 2.258, 22.566], [2.784, 4.975, 22.752], [2.697, 7.041, 20.348], [8.033, 6.096, 23.031], [2.469, 3.362, 14.313], [4.534, 4.66, 24.567], [8.129, 5.955, 20.939], [2.782, 8.754, 24.141], [7.989, 1.158, 20.933], [9.782, 1.875, 20.234], [1.028, 2.212, 24.523], [4.903, 0.467, 20.844], [7.908, 9.102, 20.951], [8.975, 6.328, 15.624], [6.285, 7.508, 22.552], [4.824, 3.386, 12.728], [0.819, 6.125, 18.409], [6.043, 9.546, 18.524], [10.147, 9.13, 14.838], [3.855, 5.462, 16.114], [4.536, 7.462, 24.504], [1.441, 8.68, 20.374], [6.271, 2.11, 20.417], [2.782, 10.23, 22.757], [9.44, 7.592, 19.068], [5.889, 1.719, 18.308], [4.533, 6.094, 23.032], [4.287, 4.34, 14.548], [5.967, 5.245, 18.06], [9.329, 3.552, 17.313], [2.589, 0.059, 19.801], [10.465, 4.883, 14.494], [8.331, 3.54, 16.068], [10.001, 10.486, 19.346], [7.179, 6.907, 12.594], [7.011, 1.861, 14.624], [1.885, 9.533, 17.295], [0.23, 3.844, 16.713], [6.333, 7.262, 19.594], [5.142, 2.983, 15.815], [2.845, 1.456, 13.442], [3.0, 10.345, 15.102], [3.999, 0.286, 17.395], [7.484, 3.623, 20.163], [10.404, 7.893, 16.857], [6.176, 5.36, 14.765], [5.323, 7.524, 14.529], [9.222, 2.285, 18.11], [3.15, 9.774, 16.511], [8.798, 4.853, 18.017]]}, "structure_after_r2SCAN": {"cell_angstrom": [10.5, 10.5, 30.0], "elements": "O O Si O Si O Si O O O O Si O Si O O Si O O O O O O Si O O O O Si O O O Si Si Si O O Si O O Si O Si O O Si Si O O Si O Si Si O Si Si O O O O O O O O O O O Si O O Si Si Hf O O Hf O Hf Hf O O O O O O Hf O Hf O O O O O Hf Hf O Hf Hf O O Hf Hf O O Hf Hf Hf O O Hf O Hf O O O O O O Hf Hf O O O Hf O Hf O O O O O O O O O O O O Hf O O O Hf Hf O P Pr Pr O O O Pr O O O O Pr O O O Pr O Pr O P O", "tags": "1110001100010010101011111100111101111010010011000101000010111001101101012222221122122222112122221221112112112121112222121212112111211111211211211111111111111111111111", "positions_angstrom": [[6.561, 2.639, 10.68], [3.087, 5.751, 10.298], [0.353, 6.251, 10.991], [10.055, 2.446, 9.22], [4.059, 4.326, 6.27], [10.076, 6.903, 8.062], [3.025, 6.453, 11.782], [8.557, 4.446, 12.808], [9.13, 8.247, 6.184], [6.52, 6.773, 8.025], [8.006, 0.011, 6.116], [4.623, 8.724, 10.825], [5.602, 4.932, 6.204], [1.937, 6.441, 5.962], [0.991, 7.4, 10.02], [5.473, 0.71, 6.853], [8.081, 5.67, 11.964], [7.048, 4.171, 8.257], [5.83, 9.006, 11.936], [9.766, 10.467, 7.968], [9.432, 0.444, 10.462], [5.356, 7.731, 9.818], [4.07, 9.892, 9.865], [3.175, 0.733, 9.701], [4.902, 4.159, 9.771], [9.423, 6.596, 11.592], [3.003, 5.303, 5.424], [2.064, 6.485, 7.588], [9.661, 9.966, 13.625], [6.046, -0.532, 15.624], [2.156, 3.407, 9.597], [4.001, 6.043, 12.966], [3.913, 1.186, 6.697], [7.411, 8.444, 11.84], [6.505, 4.04, 9.814], [3.842, 8.185, 16.149], [1.45, 6.166, 12.204], [9.46, 9.825, 6.478], [7.257, 5.227, 10.614], [7.665, 1.368, 8.31], [1.809, 9.397, 6.22], [7.846, 8.211, 10.276], [6.841, 5.403, 7.202], [6.835, 9.361, 8.229], [0.445, 10.339, 12.543], [0.629, 3.26, 10.144], [6.793, 7.977, 9.084], [0.389, 10.054, 5.694], [3.007, 0.001, 5.987], [5.249, 2.242, 11.616], [3.948, 2.685, 5.978], [3.391, 4.467, 9.355], [1.074, 7.456, 8.423], [0.328, 6.162, 5.657], [9.141, 1.09, 8.984], [9.542, 6.713, 6.535], [1.661, 0.418, 10.214], [3.537, 4.511, 7.751], [3.929, 1.706, 10.75], [5.54, 1.119, 12.726], [0.145, 4.782, 10.328], [3.166, 1.264, 8.142], [1.465, 8.93, 7.783], [9.118, 0.896, 14.075], [3.364, 8.051, 11.58], [2.218, 7.992, 5.458], [8.386, 9.368, 12.661], [5.596, -0.329, 17.163], [8.254, 5.712, 6.422], [0.627, 2.336, 11.519], [6.946, 0.243, 7.359], [0.376, 0.709, 11.201], [9.58, 8.104, 23.671], [2.576, 1.606, 22.102], [7.825, 4.01, 24.098], [7.828, 0.196, 22.583], [9.574, 1.608, 22.1], [4.327, 0.196, 22.586], [4.698, 2.889, 17.412], [0.712, 0.399, 20.501], [2.576, 6.854, 22.086], [0.828, 9.248, 24.103], [4.726, 2.889, 19.413], [7.831, 9.252, 24.104], [9.578, 4.327, 22.283], [6.078, 8.105, 23.675], [6.076, 9.581, 22.294], [0.829, 5.442, 22.566], [2.84, 3.024, 17.131], [1.22, 6.088, 15.394], [4.324, 9.252, 24.109], [0.846, 5.439, 20.518], [9.583, 6.854, 22.083], [2.578, 2.86, 23.684], [6.077, 2.863, 23.679], [7.825, 1.566, 24.055], [4.783, 6.831, 17.65], [9.576, 2.861, 23.682], [9.579, 9.581, 22.288], [3.836, 7.922, 19.274], [7.338, 5.241, 16.095], [6.102, 4.67, 19.809], [4.329, 1.564, 24.059], [4.281, 5.429, 20.536], [5.88, 8.347, 20.241], [0.828, 0.195, 22.582], [9.709, 4.944, 19.442], [3.186, 5.686, 18.171], [0.827, 6.806, 24.042], [9.635, 8.367, 20.039], [0.828, 4.004, 24.1], [1.977, 4.815, 16.767], [6.399, 7.006, 16.33], [10.246, 3.066, 19.468], [6.078, 4.328, 22.278], [7.83, 6.812, 24.037], [6.073, 1.607, 22.099], [2.579, 4.325, 22.286], [2.496, 6.44, 19.954], [7.828, 5.445, 22.564], [2.366, 3.613, 14.264], [4.329, 4.009, 24.1], [7.91, 5.301, 20.476], [2.577, 8.103, 23.674], [7.812, 0.512, 20.445], [9.566, 1.236, 19.672], [0.823, 1.561, 24.056], [4.698, -0.142, 20.385], [7.715, 8.456, 20.548], [8.961, 6.017, 15.395], [6.08, 6.858, 22.085], [4.526, 3.398, 12.467], [0.638, 5.507, 17.964], [5.907, 8.996, 18.175], [10.076, 8.895, 14.689], [3.971, 5.613, 15.823], [4.331, 6.811, 24.037], [1.234, 8.061, 19.919], [6.109, 1.464, 19.976], [2.577, 9.579, 22.29], [9.282, 6.992, 18.722], [5.969, 1.16, 17.732], [4.328, 5.444, 22.565], [4.331, 4.411, 14.302], [5.807, 4.6, 17.598], [9.173, 3.064, 16.819], [2.475, -0.562, 19.461], [10.478, 4.664, 14.153], [8.095, 3.169, 15.648], [9.702, 9.828, 18.748], [7.193, 6.967, 12.557], [6.985, 1.344, 14.595], [1.742, 9.238, 17.062], [0.045, 3.388, 16.177], [6.096, 6.624, 19.13], [4.898, 2.621, 15.229], [3.092, 1.588, 13.674], [2.853, 10.097, 14.886], [3.889, -0.07, 17.16], [7.269, 2.98, 19.659], [10.321, 7.564, 16.635], [6.235, 5.146, 14.43], [5.39, 7.493, 14.403], [9.075, 1.73, 17.502], [2.992, 9.469, 16.256], [8.668, 4.311, 17.627]]}, "notes_on_the_results": {"known_limit": "Where our DFT code holds a lanthanide's 4f shell in the core, it uses pslibrary's PAW files with an added f projector. That projector was set by agreement with VASP, so a repeat in VASP isn't wholly independent. "}, "run_times": ["melt and quench of 2 cells with the learned potential PET-MAD, 64 runs (166 atoms): 2,110 to 5,185 s each on 4 vCPUs (AMD EPYC, Intel Xeon).", "r²SCAN relaxation in our DFT code, 127 runs (166 atoms): 153 to 1,042 s each on 16 vCPUs (AMD EPYC, Intel Xeon).", "HSE06 single point in our DFT code, 4 runs (166 atoms): 473 to 722 s each on 16 vCPUs (AMD EPYC)."]}